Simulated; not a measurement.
{"formula": "Ag2Ga3", "space_group": "Fdd2", "property": "Bader charges", "method": {"name": "r²SCAN, with Bader's analysis of the density", "program": "our DFT code", "known_error": "In our tests on over 100 crystals, our DFT code's and VASP's mean charges of an element differed by 0.01 e in the median, and by about 0.3 e at most, in perchlorates, where our DFT code's match a calculation with all the electrons."}, "notes": ["Sites are numbered by element in the order of the structure's list, and are given only where an element's atoms differ by 0.05 e or more.", "A Bader charge is not an oxidation state: in a salt it's usually smaller, and in an alloy it also counts how the atoms share the space.", "Our own script averages the atoms' charges, and gives any maximum of the density on a bond between two like atoms of a non-metal or metalloid to those atoms.", "Electrons between the atoms, as in an electride, count as an atom's unless the density has a maximum there."], "caution": "The crystal's structure or ground state is in some doubt; see the notes after the results.", "values": {"mean_charges_e": {"Ag": -0.23, "Ga": 0.15}, "charges_of_unlike_sites_e": {"Ga1": 0.11, "Ga2": 0.17}, "mean_basin_volumes_Å3": {"Ag": 19.4, "Ga": 17.1}}, "structure": {"cell": {"a": 12.106, "b": 12.695, "c": 4.684}, "sites": [["Ag", "16b", 0.0471, 0.2068, 0], ["Ga", "8a", 0, 0, 0.0081], ["Ga", "16b", 0.0616, 0.0978, 0.4975]], "relaxed_in": "r²SCAN", "starting_structure": "a calculated one from the Alexandria database"}, "ground_state": {"method": "r²SCAN", "program": "our DFT code", "energy_above_hull_meV_per_atom": 111, "magnetic_order": "none"}, "notes_on_the_results": {"notes": ["The remaining notes are on the crystal's structure and ground state.", "Started from a learned potential's guess instead, DFT relaxes the crystal into another form, with space group Fddd and 17.79 Å³ per atom, which is 11 meV per atom lower, and which the energy above the hull doesn't count."]}, "run_times": {"this_property": ["Our DFT code, r²SCAN single point with Bader charges (10 atoms, 648 k-points): 20 s on 16 vCPUs (Intel Xeon)."]}}